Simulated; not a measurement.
{"formula": "Ba3SrBi2O9", "space_group": "P-3m1", "property": "effective masses", "method": {"name": "r²SCAN without spin–orbit coupling or phonons, as the bare bands' conductivity masses, averaged over each edge's carriers at 300 K", "program": "The DFT code and BoltzTraP2 26.3.1"}, "notes": ["A carrier's mass is the harmonic mean over directions.", "The distance to the next band is the least at one k-point, among the states within 0.1 eV of the edge.", "Spin–orbit coupling on its heavy atoms can change the masses markedly."], "caution": "Some of these results are doubtful; see the notes after them.", "values": {"electron_mass_mₑ": 0.27, "electron_masses_by_direction_mₑ": {"in the ab plane": 0.25, "along c": 0.33}, "electron_density_of_states_mass_mₑ": 0.26, "effective_density_of_conduction_states_at_300_K_per_cm3": 3.4e+18, "conduction_bottom_at": "Γ", "distance_to_the_next_conduction_band_eV": 4.16, "hole_mass_mₑ": 2.6, "hole_masses_by_direction_mₑ": {"in the ab plane": 2.4, "along c": 3.0}, "hole_density_of_states_mass_mₑ": 6.3, "effective_density_of_valence_states_at_300_K_per_cm3": 4e+20, "valence_top_at": "A", "distance_to_the_next_valence_band_eV": 0.0}, "structure": {"cell": {"a": 6.138, "c": 7.64}, "sites": [["Ba", "1a", 0, 0, 0], ["Ba", "2d", "1/3", "2/3", 0.3271], ["Sr", "1b", 0, 0, 0.5], ["Bi", "2d", "1/3", "2/3", 0.8348], ["O", "3e", 0.5, 0, 0], ["O", "6i", 0.1734, 0.8266, 0.6898]], "relaxed_in": "r²SCAN", "starting_structure": "a calculated one from the Alexandria database"}, "ground_state": {"method": "r²SCAN", "program": "dft", "energy_above_hull_meV_per_atom": 13, "magnetic_order": "none"}, "notes_on_the_results": {"notes": ["Two bands meet at the valence top.", "The gap of these bands, 0.67 eV, is well under HSE06's with spin–orbit coupling, 1.47, so a light band's mass is probably too light.", "The remaining notes are on the crystal's structure and ground state.", "The crystal lies 13 meV per atom above another structure of this formula, one from our own calculations in space group C2.", "At its size, the gap in r²SCAN is typically 20 to 40% too narrow, by our tests, and can be under half the real one."], "on_the_method": {"known_error": "These bands' gap is far from HSE06's, which our tests don't cover, and a light band's mass can then be off by a factor of two or more."}}, "run_times": {"this_property": ["r²SCAN single point with band energies (15 atoms, 100 k-points, bands at 38 k-points): 18 s on 4 vCPUs (AMD EPYC).", "r²SCAN single point with band energies, 5 runs (15 atoms, 100 k-points): from 10 s (bands at 53 k-points) to 26 s (bands at 320 k-points) on 16 vCPUs (AMD EPYC), summing to 84 s.", "BoltzTraP2, band interpolation and Boltzmann transport (15 atoms, 9 bands, 540 irreducible k-points): 18 s on 4 vCPUs (Intel Xeon).", "Together these used 25 vCPU-minutes."]}}